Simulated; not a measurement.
{"formula": "BaBi2F8", "space_group": "C2/m", "property": "surface energy and band edges", "of": {"face": "(1 1 0)", "termination": "F, with BiF at 0.35 Å beneath it as cut"}, "method": {"name": "r²SCAN on a slab, with HSE06 for the band edges that are marked so", "program": "dft", "known_error": "In our tests on ten faces, ionisation energies were on average 0.4 eV off in HSE06 and 0.8 in r²SCAN, and up to 1.1 and 1.7 too low (MgO), and seven faces' affinities 0.3 and 0.4 eV off on average, and up to 0.9 and 1.2; the surface energy is untested."}, "notes": ["The cut breaks 14.2 Bi–F (2.36 to 2.37 Å) bonds per nm², for the two new faces together.", "The slab is bare and stoichiometric. A learned potential (PET-OMat) chose its cut and starting positions, from which r²SCAN relaxed it, with its middle held. A reconstruction may have been missed.", "The remaining notes are on the crystal's structure and ground state.", "Without spin–orbit coupling, the gap in r²SCAN of a compound of Pb, Bi or Po can be far wider than the real one, as it is in PbTe and Bi₂Te₃.", "With spin–orbit coupling a gap in r²SCAN is usually too narrow, so it needn't be nearer the real one than the gap without."], "values": {"surface_energy_J_per_m2": 0.5, "ionisation_energy_eV": 7.04, "electron_affinity_eV": 2.16, "ionisation_energy_hse06_eV": 7.61, "electron_affinity_hse06_eV": 1.87, "gap_at_face_eV": 4.87, "tensile_surface_stress_averaged_over_directions_N_per_m": -0.5, "outer_atoms_move_out_from_slab_middle_A": {"F": -0.2}}, "structure": {"cell": {"a": 7.189, "b": 10.806, "c": 4.374, "beta": 100.86}, "sites": [["Ba", "2a", 0, 0, 0], ["Bi", "4h", 0, 0.3235, 0.5], ["F", "4g", 0, 0.2511, 0], ["F", "4i", 0.3826, 0, 0.2082], ["F", "8j", 0.1857, 0.1365, 0.5649]], "relaxed_in": "r²SCAN", "starting_structure": "a calculated one, made by putting other elements into a structure from the Materials Project or the Crystallography Open Database and relaxing it with the learned potential PET-OMat", "slab": {"atoms": 33, "thickness_A": 17.7, "surface_cell": {"a": 4.37, "b": 6.49, "gamma": 84.0}}}, "ground_state": {"method": "r²SCAN", "program": "dft", "energy_above_hull_meV_per_atom": 4, "magnetic_order": "none"}, "notes_on_the_results": {"notes": ["The values leave out spin–orbit coupling, which takes the crystal's gap from 4.87 to 4.12 eV, and can move both band edges."]}, "run_times": {"this_property": ["The learned potential PET-OMat, first guess at the structure, which DFT may not use (11 atoms): 10 s on 4 vCPUs (AMD EPYC).", "The learned potential PET-OMat, screening and relaxations of candidate slabs, 3 runs (at most 128 atoms): from 1.7 min (1 face) to 8.2 min (14 faces) on 16 vCPUs, summing to 12 min.", "r²SCAN relaxation in a fixed cell, 8 runs (cell with vacuum): from 14 s (22 atoms, 12 k-points, 6 steps) to 70 s (110 atoms, 6 k-points, 6 steps) on 16 vCPUs (AMD EPYC), summing to 4.3 min.", "r²SCAN single point, 7 runs: from 9 s (11 atoms, 70 k-points) to 35 s (33 atoms, 10 k-points, cell with vacuum) on 4 vCPUs (AMD EPYC), summing to 2.0 min.", "r²SCAN single point, 10 runs: from 8 s (22 atoms, 48 k-points) to 83 s (110 atoms, 8 k-points, cell with vacuum) on 16 vCPUs (AMD EPYC), summing to 4.2 min.", "r²SCAN single point with band energies, 4 runs (cell with vacuum): from 35 s (33 atoms, 20 k-points, bands at 35 k-points) to 2.8 min (110 atoms, 8 k-points, bands at 17 k-points) on 16 vCPUs (AMD EPYC), summing to 5.0 min.", "r²SCAN single point with band energies, 2 runs (11 atoms, bands at 1 k-point): 5 s (45 k-points) and 6 s (36 k-points) on 4 vCPUs (AMD EPYC).", "HSE06 single point with band energies (11 atoms, 36 k-points, bands at 5 k-points): 15 s on 16 vCPUs (AMD EPYC).", "HSE06 single point, 4 runs (cell with vacuum): from 20 s (22 atoms, 6 k-points) to 45 s (66 atoms, 2 k-points) on 16 vCPUs (AMD EPYC), summing to 2.3 min.", "Together these used 7.6 vCPU-hours.", "These runs were for 4 cuts of its faces together."]}}